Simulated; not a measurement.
{"formula": "Mn3Te4", "space_group": "C2/m", "property": "orbital make-up of the electronic states", "method": {"name": "r²SCAN, with Löwdin's projections of the states", "program": "our DFT code", "known_error": "In our tests on 61 crystals, our DFT code and VASP agreed within 0.05 eV on a centre and 1 point on a share nine times in ten, but another choice of orbitals often changes a share by 10 to 60% of itself, and typically moves a centre by 0.1 eV, or by 0.3 for an early metal's d and 0.7 for a metal's p."}, "notes": ["Our DFT code projects the states on free atoms' orbitals, made orthogonal by Löwdin's method, and our own script averages over energy, so counts and shares are approximate.", "A shell's centre is the mean energy of the middle 80% of its filled states, over all its element's atoms, and its marks are the means around their 10% and 90% points. Its count includes its share of the bonds, so a formally empty shell has one too.", "Energies are from the Fermi level, and states are counted down to −12 eV, or −17 for Te 5s and Te 5p. A shell may have gaps between its marks, so its centre is a mean and needn't be a level. Weight in a distant band can pull a mark far out, and the centre too.", "Densities of states are of both spins, and are converged to about 5%, except beside narrow peaks and in dips. Those at the Fermi level are averaged over about 0.1 eV, so beside a steep edge they take in its tail.", "The rest of the states lies in shells that aren't named, such as most elements' outer s, or in no orbital, as between the atoms. Most metals' empty p shells aren't projected on, so their neighbours' counts and shares take in part of that weight.", "These states are calculated without spin–orbit coupling, which would split Te 5p.", "The remaining notes are on the crystal's structure and ground state.", "r²SCAN can give a metal moments that are too large, or that the real one lacks, and can choose the wrong order.", "r²SCAN's large moments on Mn made several metals' volumes over 5% too large in our tests."], "caution": "The crystal's structure or ground state is in some doubt; see the notes after the results.", "structure": {"cell": {"a": 14.723, "b": 4.103, "c": 7.055, "beta": 120.27}, "sites": [["Mn", "2a", 0, 0, 0], ["Mn", "4i", 0.2626, 0, 0.2422], ["Te", "4i", 0.1168, 0, 0.7866], ["Te", "4i", 0.365, 0, 0.7072]], "relaxed_in": "r²SCAN", "starting_structure": "a calculated one from the Open Quantum Materials Database"}, "values": {"filled_shells": {"Mn 3d": {"electrons_per_atom": 5.4, "centre_eV": -3.8, "lower_mark_eV": -4.8, "upper_mark_eV": -2.1}, "Te 5s": {"electrons_per_atom": 1.9, "centre_eV": -11.43, "lower_mark_eV": -12.2, "upper_mark_eV": -8.7}, "Te 5p": {"electrons_per_atom": 4.7, "centre_eV": -3.0, "lower_mark_eV": -5.1, "upper_mark_eV": -0.9}}, "states_at_the_fermi_level_per_eV_per_atom": 0.4, "mean_states_per_eV_per_atom_in_ranges_from_the_fermi_level": {"−1.5 to 0 eV": 0.43, "−0.3 to 0 eV": 0.39, "0 to 0.3 eV": 0.38, "0 to 1.5 eV": 0.61}, "shares_at_the_fermi_level_percent": {"Te 5p": 78, "Mn 3d": 16, "Te 5s": 1, "the rest": 5}, "states_at_the_fermi_level_per_eV_per_atom_of_its_element": {"Mn 3d": 0.15, "Te 5s": 0.005, "Te 5p": 0.55}}, "ground_state": {"method": "r²SCAN", "program": "our DFT code", "energy_above_hull_meV_per_atom": 46, "magnetic_order": "ferromagnetic", "kind_of_order_is_decided_in_this_method": false}, "notes_on_the_results": {"notes": ["Within 1.5 eV of the Fermi level the density of states, per eV and atom and averaged over about 0.1 eV, is highest (1.14) at +1.40 eV. Within 1.5 eV of the Fermi level it is lowest (0.36) at +0.30 eV.", "The remaining notes are on the crystal's structure and ground state.", "The magnetic order is undecided, since the lowest states are too close to rank with confidence."]}, "run_times": {"this_property": ["Our DFT code, r²SCAN single point with density of states (7 atoms, 486 k-points, 3,179-point k-mesh for the density of states, spin-polarised): 79 s on 16 vCPUs (AMD EPYC)."]}}